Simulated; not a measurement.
{"film": "hydrogenated amorphous silicon carbonitride (SiCN:H) with 21% H", "guest": "Mo", "charge": "0", "method": "Plane-wave PAW DFT in our DFT code, at Γ, in fixed periodic cells with one added atom of the guest. Many starts were proposed by a learned potential, and r²SCAN found every structure here, with a cutoff of 330 eV, coarse grids and a held total spin. Energies are single points at those structures, with a free spin and the program's search for lower electronic states, in r²SCAN, r²SCAN+rVV10 and PBEsol at 570 eV, and in HSE06 and DD-PBE0 at 510 eV. (The cutoffs are smooth, and the program's warnings quote their upper ends, 10% higher.) Another method may prefer another site, spin or path than r²SCAN's. DD-PBE0 is PBE0 with 1/ε∞ of exact exchange, here 0.23. A full shell with a wide gap was tested for a magnetic state only in r²SCAN. There is no spin–orbit coupling, and no thermal or zero-point term. A cell's highest filled and lowest empty Kohn–Sham levels are given where they lie at the guest, shifted for its images, which can put them outside the gap.", "cells": "The film is modelled by 5 periodic cells, with no surface, which were chosen from 12 for a low energy and a wide gap. Each was built from chosen groups, with no dangling bond, by Wooten, Winer and Weaire's bond switching on our own rough springs, at a chosen 2.35 g/cm³, so its chemistry is assumed, and a deposited film has more defects. The learned potential PET-MAD-S 1.6 then relaxed each, with or without a brief anneal, and kept whichever of 60 or more local disturbances lowered it, and r²SCAN+rVV10 relaxed it to zero stress. This record uses 2 of them. Once relaxed, the first has one twofold N.", "check_against_measurements": "This film and charge haven't been checked. In the method's main check, which it missed, singly charged ions' barriers in SiO₂ and As₂Se₃ were about a quarter too low. Six looser comparisons were from 56% too low to 31% too high, and four disputed or doubtful measurements were missed by factors of 2 to 9.", "known_errors": "Cells' barriers scatter by a median 21% of their mean. A missed chain leaves a barrier too high, and a missed site too low. Searched twice as hard from another seed, 11 barriers under 2.8 eV moved by a mean of 7% (37% at worst). Higher ones are usually too high: 11 moved by a mean of 12% (39% at worst), mostly downwards. The RPA, at r²SCAN's structures, differed from 113 full shells' barriers by a mean of 4%, and VASP's r²SCAN from 14 barriers by 1%. In cells four times as large, 9 barriers at charge +1 moved by a mean of 1.4%, and 3 other saddles weren't found again. Real films have rarer and deeper traps, and other defects, than a few small cells do.", "film_alone": {"atoms_in_a_cell": {"Si": 46, "N": 32, "C": 26, "H": 28}, "density_g_per_cm3": 2.51, "r²SCAN_permittivity_at_Γ_as_a_median_of_three_cells": {"static": 7.48, "optical": 4.29}, "gap_at_Γ_eV": {"r²SCAN": 3.16, "r²SCAN+rVV10": 3.14, "PBEsol": 2.68, "HSE06": 3.91, "DD-PBE0": 4.5}, "flaws_summed_over_these_cells": {"N with 2 bonds": 1, "C with 5 bonds": 1, "Si with 5 bonds": 1, "N with 4 bonds": 1}}, "definitions": "A cell's barrier is the highest top on the lowest chain of hops found that takes the guest from its lowest site to a site at least 10 Å away, and counts from the lowest site. The search, in r²SCAN, pulled the guest from the low sites in many directions, ran elastic bands between some of them, converged the saddles that mattered, and relaxed to both sides of each. The other methods were run only at the first site and r²SCAN's one or two highest tops, so they can miss their own highest. It's that atom's own barrier, with no field and no other defect. The charge is the whole cell's, and the barrier has no correction for its images. The film's strain energy is that of its atoms as they stand, with the guest taken away, over the untouched film. Its lasting change compares the last site with the first, each emptied and relaxed. Two of the film's atoms count as bonded up to 0.33 Å over their covalent radii's sum, unless both are Si, Ge, B or P and they share two or more N, O or C neighbours. A bond is listed as broken or made only if their distance also changes by over 0.5 Å, and a metal's contacts with metals, Si or Ge aren't listed.", "this_charge's_mean_energy_over_the_stablest_at_mid-gap_eV": {"r²SCAN": 0.0, "HSE06": 0.0}, "methods_spread_percent_of_r²SCAN's": 7, "methods_agree_on_the_cells'_order": true, "by_cell": {"cell 1": {"search": "1163 pulls (531 of them drawing together atoms of the film that had lost a bond) and 36 bands met 762 sites and 54 converged saddles, in 63,544 force calls, of which the last 5,894 gained little or nothing.", "r²SCAN": {"lowest_site": {"film's_bonds_changed": {"broken": {"Si–C": 3, "Si–N": 6, "Si–H": 1, "N–H": 1}, "made": {"Si–N": 4, "Si–C": 2, "Si–H": 1, "N–H": 1}}, "neighbours_Å": "N 1.77, N 1.99, Si 2.53, Si 2.69, Si 2.69", "guest's_Bader_charge_e": 1.05, "cell's_moment_μB": 0, "highest_filled_level": {"over_the_film's_valence_edge_eV": 0.0, "share_on_the_guest": 0.41}, "lowest_empty_level": {"over_the_film's_valence_edge_eV": 1.68, "share_on_the_guest": 0.35}, "film's_strain_energy_eV": 0.71, "atoms_within_3.6_Å_of_the_guest_xyz": "N -0.02 0.87 -1.54; N 0.37 -0.31 1.92; Si -2.00 1.49 0.42; Si -2.45 -1.05 -0.36; Si 1.29 2.16 0.97; H -0.86 -1.32 -2.37; H 2.05 -1.26 -1.82; H 0.07 -2.86 1.28; Si 0.21 -1.95 2.45; Si -1.14 1.99 -2.19; H 1.48 0.02 -2.87; Si 0.39 0.78 3.30; H -0.69 -2.90 -1.69; N -2.61 -2.08 1.04; C -3.46 0.48 -0.38; C -1.79 2.94 -0.75; H 3.34 1.15 0.32; C 1.89 -0.98 -2.87; N 2.98 1.61 1.15"}, "highest_top": {"distance_from_the_lowest_site_Å": 9.3, "film's_bonds_changed_since_then": {"broken": {"Si–N": 1, "C–H": 2}, "made": {"Si–N": 3, "Si–H": 1}}, "neighbours_Å": "H 1.70, N 2.26, N 2.30, H 2.33, C 2.38, N 2.51, N 2.54, C 2.69", "guest's_Bader_charge_e": 1.3, "cell's_moment_μB": 0, "highest_filled_level": {"over_the_film's_valence_edge_eV": 0.87, "share_on_the_guest": 0.64}, "lowest_empty_level": {"over_the_film's_valence_edge_eV": 2.18, "share_on_the_guest": 0.3}, "film's_strain_energy_eV": 4.69, "atoms_within_3.6_Å_of_the_guest_xyz": "H 0.87 0.81 -1.21; N 1.90 -1.13 -0.45; N -1.11 -1.85 -0.81; H 2.06 -0.28 -1.00; H 0.68 -2.04 0.90; C -0.63 2.29 0.01; N -1.35 -0.74 1.99; N -1.64 0.55 -1.86; C 1.56 0.10 2.20; Si -0.93 -2.36 0.95; Si -2.46 -0.86 -1.26; H -1.06 0.60 -2.68; Si -0.25 0.20 2.94; Si -2.11 1.87 -0.89; Si 2.80 -0.61 0.95; H 1.93 1.13 2.27; H 1.96 0.06 -2.80; C -3.42 -0.54 0.21; H 3.41 0.63 0.43"}, "hops": [{"top_eV": 1.11, "top_is": "the highest point of a pull or a band, as no saddle converged", "neighbours_at_the_top_Å": "N 1.78, N 1.98, Si 2.48, Si 2.67, Si 2.98", "next_site_eV": 0.07, "neighbours_there_Å": "N 1.78, N 2.00, Si 2.42, Si 2.43", "guest_moves_Å": 0.3, "film's_largest_move_Å": 1.3}, {"top_eV": 4.67, "neighbours_at_the_top_Å": "N 1.67, H 1.96, N 2.09, Si 2.42", "next_site_eV": 2.71, "neighbours_there_Å": "N 1.68, H 1.95, N 2.08, Si 2.42", "guest_moves_Å": 0.5, "film's_largest_move_Å": 2.8, "lesser_sites_passed": 2}, {"top_eV": 7.27, "neighbours_at_the_top_Å": "H 1.68, N 1.83, H 2.08, H 2.29, Si 2.44, C 2.46, Si 2.65", "next_site_eV": 4.59, "neighbours_there_Å": "H 1.71, H 1.95, C 2.17, N 2.26, Si 2.31, N 2.37, N 2.53, N 2.77", "guest_moves_Å": 5.1, "film's_largest_move_Å": 3.6, "lesser_sites_passed": 5}, {"top_eV": 7.02, "neighbours_at_the_top_Å": "H 1.66, C 1.93, Si 2.16, N 2.41, C 2.43, N 2.61, Si 2.69, N 2.80", "next_site_eV": 6.01, "neighbours_there_Å": "H 1.67, N 2.00, H 2.23, N 2.29, C 2.30", "guest_moves_Å": 3.7, "film's_largest_move_Å": 1.3, "lesser_sites_passed": 5}, {"neighbours_at_the_top_Å": "H 1.70, N 2.26, N 2.30, H 2.33, C 2.38, N 2.51, N 2.54, C 2.69", "next_site_eV": 5.2, "neighbours_there_Å": "H 1.70, H 2.02, C 2.28, N 2.32, N 2.40, N 2.57, C 2.88", "guest_moves_Å": 1.3, "film's_largest_move_Å": 2.0, "lesser_sites_passed": 1}, {"top_eV": 7.08, "top_is": "the highest point of a pull or a band, as no saddle converged", "neighbours_at_the_top_Å": "H 1.68, N 2.17, C 2.33, Si 2.33, N 2.35, N 2.84", "next_site_eV": 6.25, "neighbours_there_Å": "H 1.69, H 2.10, C 2.29, N 2.35, N 2.40, Si 2.61", "guest_moves_Å": 2.0, "film's_largest_move_Å": 2.1}], "film's_bonds_changed_at_the_end": {"broken": {"C–H": 1}, "made": {"Si–N": 4}}}}, "cell 2": {"search": "11 paths that a learned potential proposed, 702 pulls (268 of them drawing together atoms of the film that had lost a bond) and 24 bands met 361 sites and 76 converged saddles, in 31,762 force calls, of which the last 7,936 gained little or nothing.", "r²SCAN": {"lowest_site": {"film's_bonds_changed": {"broken": {"Si–N": 2, "Si–C": 1}}, "neighbours_Å": "H 1.96, N 2.19, N 2.19, Si 2.38, Si 2.39, C 2.42", "guest's_Bader_charge_e": 0.76, "cell's_moment_μB": 2.0, "guest's_Hirshfeld_moment_μB": 1.55, "highest_filled_level": {"over_the_film's_valence_edge_eV": 0.62, "share_on_the_guest": 0.52}, "lowest_empty_level": {"over_the_film's_valence_edge_eV": 2.18, "share_on_the_guest": 0.52}, "film's_strain_energy_eV": 2.4, "atoms_within_3.6_Å_of_the_guest_xyz": "H -0.61 1.76 -0.61; N 0.19 -2.18 0.08; N -1.19 -0.45 -1.79; Si 2.36 0.26 -0.07; Si -1.08 -0.60 2.04; C 1.84 -0.42 1.51; Si -0.86 1.20 -2.07; N 2.32 -1.06 -1.24; Si 1.08 -2.08 1.66; N 0.86 1.12 -2.59; Si 1.41 -2.57 -1.15; H -1.86 2.12 1.39; Si 1.55 -0.56 -2.72; Si -1.54 -2.79 0.27; N -2.42 -1.66 1.30; H -2.94 1.51 0.14; H 0.40 1.24 3.04; Si -1.19 -2.02 -2.53; C -0.16 -1.99 2.93"}, "highest_top": {"distance_from_the_lowest_site_Å": 4.8, "film's_bonds_changed_since_then": {"broken": {"Si–C": 1, "C–H": 1}, "made": {"Si–N": 1, "Si–H": 1, "Si–C": 1}}, "neighbours_Å": "H 1.93, N 2.14, H 2.23, C 2.23, Si 2.46, C 2.89", "guest's_Bader_charge_e": 1.05, "cell's_moment_μB": 2.0, "guest's_Hirshfeld_moment_μB": 1.5, "highest_filled_level": {"over_the_film's_valence_edge_eV": 0.79, "share_on_the_guest": 0.53}, "lowest_empty_level": {"over_the_film's_valence_edge_eV": 1.66, "share_on_the_guest": 0.48}, "film's_strain_energy_eV": 2.71, "atoms_within_3.6_Å_of_the_guest_xyz": "H 1.58 0.54 0.97; N -0.48 -2.02 -0.51; H 1.14 0.89 -1.70; C -1.46 1.36 1.01; C 0.29 1.60 -1.69; Si -0.12 2.42 0.43; C 1.53 1.69 1.05; Si -2.08 -1.66 0.35; H -2.04 -0.31 -1.88; Si -1.16 0.48 2.60; C -1.40 -1.34 2.15; Si 1.11 -2.79 0.13; H -0.58 -2.05 2.24; Si -0.64 -2.05 -2.29; H 0.96 -2.57 1.57; C -1.45 -0.48 -2.79; N -3.15 -0.46 -0.54; H 0.76 2.59 -1.81; Si -3.24 0.97 0.43; Si -0.90 1.20 -3.08"}, "hops": [{"top_eV": 1.64, "neighbours_at_the_top_Å": "H 1.84, C 2.31, Si 2.45, Si 2.48, N 2.79", "next_site_eV": 1.01, "neighbours_there_Å": "H 2.05, C 2.22, H 2.27, H 2.40, N 2.41, Si 2.43, H 2.44, Si 2.50", "guest_moves_Å": 1.8, "film's_largest_move_Å": 1.1}, {"top_eV": 2.89, "neighbours_at_the_top_Å": "H 1.90, C 2.08, N 2.14, H 2.23, Si 2.47", "next_site_eV": 1.89, "neighbours_there_Å": "H 1.92, H 2.08, C 2.10, N 2.37, C 2.38, N 2.40, Si 2.43", "guest_moves_Å": 3.6, "film's_largest_move_Å": 2.3, "lesser_sites_passed": 5}, {"top_eV": 3.27, "neighbours_at_the_top_Å": "H 1.93, N 2.14, H 2.23, C 2.23, Si 2.46, C 2.89", "next_site_eV": 2.02, "neighbours_there_Å": "C 2.12, H 2.23, C 2.36, Si 2.36, N 2.41, H 2.44, C 2.50", "guest_moves_Å": 2.4, "film's_largest_move_Å": 1.1}, {"top_eV": 2.82, "top_is": "a site with next to no barrier beside it", "neighbours_at_the_top_Å": "H 2.08, N 2.14, C 2.24, C 2.25, H 2.33, Si 2.36, N 2.47", "next_site_eV": 1.04, "neighbours_there_Å": "C 1.95, C 2.18, H 2.44, Si 2.45, N 2.52", "guest_moves_Å": 3.1, "film's_largest_move_Å": 1.4, "lesser_sites_passed": 5}, {"top_eV": 3.2, "neighbours_at_the_top_Å": "H 1.86, C 2.04, C 2.38, Si 2.40", "next_site_eV": 1.71, "neighbours_there_Å": "N 2.02, N 2.04, N 2.29, Si 2.38", "guest_moves_Å": 4.2, "film's_largest_move_Å": 1.2, "lesser_sites_passed": 10}, {"top_eV": 2.65, "neighbours_at_the_top_Å": "N 1.95, Si 2.42, C 2.78, Si 3.04", "next_site_eV": 2.56, "neighbours_there_Å": "N 1.97, H 2.22, Si 2.47, C 2.78, Si 2.94", "guest_moves_Å": 1.2, "film's_largest_move_Å": 1.0, "lesser_sites_passed": 1}], "film's_bonds_changed_at_the_end": {"broken": {"Si–C": 1, "Si–N": 1, "C–H": 1}, "made": {"Si–N": 1, "Si–H": 1, "Si–C": 1}}, "lasting_change_in_the_film_eV": 0.49}}}, "doubts": ["Some of these results are doubtful; see the notes after them."], "notes_on_the_results": {"doubts": ["At the lowest site in cell 1, the guest binds to or undoes a flaw of the cell's own (C with 5 bonds, N with 2 bonds), which may hold some of the charge, and may be rarer in a real film.", "In the single step over the highest top in cell 1, one of the film's atoms moves 2.1 Å, and the guest only 0.1 Å. That may be what frees the guest, or a lower chain may avoid it.", "At the lowest site in cell 2, the guest binds to or undoes a flaw of the cell's own (N with 4 bonds, Si with 5 bonds), which may hold some of the charge, and may be rarer in a real film."]}, "run_times": ["further relaxations at one charge, in r²SCAN at the searches' cutoff, in our DFT code, 2 runs (133 atoms): 1,104 to 3,456 s each on 16 vCPUs (Intel Xeon).", "a stretch of the search for hops, in r²SCAN at the searches' cutoff, in our DFT code, 2 runs (133 atoms): 8,568 to 9,617 s each on 16 vCPUs (AMD EPYC, Intel Xeon).", "a stretch of the search for hops, in r²SCAN at the searches' cutoff, in our DFT code, 7 runs (133 atoms): 2 to 4,230 s each on one H100.", "searches for saddles and their ends with a learned potential, and not DFT, 4 runs (133 atoms): 415 to 631 s each on one shared H100.", "single points in r²SCAN, with the search for lower states, in our DFT code, 8 runs (132 to 133 atoms): 170 to 1,523 s each on 8 vCPUs (AMD EPYC, AMD EPYC 9755, Intel Xeon).", "single points in r²SCAN, then r²SCAN+rVV10, then PBEsol, with the search for lower states, in our DFT code, 5 runs (133 atoms): 212 to 736 s each on 8 vCPUs (AMD EPYC 9755, Intel Xeon).", "single points in HSE06, then DD-PBE0, with the search for lower states, in our DFT code, 5 runs (133 atoms): 27 to 52 s each on one H100.", "relaxations of the film with the guest taken out, in r²SCAN at the searches' cutoff, in our DFT code, 2 runs (132 atoms): 314 to 507 s each on 4 vCPUs (AMD EPYC 9755, Intel Xeon).", "saddles from proposed paths, in r²SCAN at the searches' cutoff, in our DFT code (133 atoms): 588 s on one H100."]}